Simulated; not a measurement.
{"film": "amorphous In–Ga–Zn oxide (In:Ga:Zn = 5:1:6)", "defect": "one added H", "method": "Plane-wave PAW DFT in VASP 6.6.1, with the potentials In_d, Ga_d_GW, Zn, O and H, at 450 eV, in a periodic amorphous cell of about 72 metal atoms, made self-consistent at the one k-point (¼, ¼, ¼). Each run begins with a rough one in PBEsol, which in a charged cell gives a BRMIX warning, as it starts from neutral atoms. Every run is a single point at a structure that r²SCAN relaxed in our DFT code, in a cell that a learned potential had quenched. A defect's structure is a minimum from a search about one site. It needn't be the lowest there, nor its charge the stable one. The cell has one defect for about 100 O, and a uniform background cancels any charge. Its O are matched to the perfect film's by the least movement, which also names any vacant site, and a distance from the defect is from the nearest of that site and its H. The O K edge is the absorption of X-rays by one O's 1s electron, in the dipole approximation, as the mean of three polarisations. The cell is made self-consistent, without spin, with a whole 1s electron or half of one taken from that O and from the cell, in the meta-GGA r²SCAN or LAK. With that density held, the empty levels are found at four special k-points. A line's energy is its level, plus the cost in total energy of the whole hole in the same functional, plus one constant for each method, which puts crystalline ZnO's highest peak at 537.6 eV, the median of seven published spectra, which span 1.1 eV. Lines are Gaussians, 1 eV wide at half height, and there are no vibrations or excitations of a second electron. Everything is for 528 to 548 eV. The edge is where the cross-section first reaches 0.25 Mb, the mean energy is weighted by it, and a peak is a maximum that stands out by 3% of the highest. An initial-state shift is the depth of r²SCAN's 1s level with no hole, less the mean in the perfect cell. For that, the levels of the half of the atoms that lie furthest from the defect are aligned with the perfect cell's. The O is the hydroxyl's, or at a vacancy the one within 4 Å whose level the vacancy changes most, up or down. It's compared with the O at the same site of the perfect film. A film's spectrum would be the mean over all its O. The initial-state shifts aren't corrected for the charged defect's periodic images or background. In, Ga and Zn count as bonded to O within 2.65, 2.35 and 2.5 Å, and to H within 2.45, 2.2 and 2.25, and H to O within 1.3.", "film's_making": "The film is modelled by 7 cubic, periodic and stoichiometric cells of 162 atoms, with no surface and no hydrogen of their own. A learned potential cooled each from a melt, at 10 K/ps from 1,900 to 700 K, at no pressure. 1 more of this film's cells was dropped for beginning to crystallise. r²SCAN relaxed the cells to zero pressure, though a cube keeps a shear stress of about 1 GPa, and aged them: it put a vacancy (neutral, and +2) or a proton at each O, or a hydride beside each metal atom, relaxed, undid that and relaxed again, and kept any form that was over 0.04 eV lower with no O–O or metal–metal bond. A wider search can still find lower ones. A sputtered or ALD film isn't made so, and its structure may differ.", "known_errors": "At three sites in r²SCAN with a whole hole, a 3×3×3 mesh in place of the four k-points changed the cross-section by 1% on average, and moved the edge and peaks by at most 0.1 eV, though a faint peak can come or go. No larger cell was tried, and no second code has repeated a spectrum.", "lab_check": "Six measured peaks of crystalline β-Ga₂O₃, In₂O₃ and Mg(OH)₂ were compared with our nearest ones. On the scale that we had fixed beforehand, from the highest peaks of ZnO and MgO, r²SCAN's with a whole hole were 1.0 eV off on average, or 30% of the peaks' spacing, which misses our bar of 15%. That matched different peaks of MgO, so after seeing the spectra we set the scale here on ZnO alone. On it the miss is 0.5 eV (15%) with a whole hole in either functional, which is no fresh test. Half a hole does as well on the oxides, but gives no separate first peak in the hydroxide. The heights weren't checked, and we found no measured spectrum of a film like these or of a defect.", "series": "O K edges: added H atoms in amorphous In–Ga–Zn oxide (In:Ga:Zn = 5:1:6)", "cell": {"name": "cell 6, site 120", "atoms_with_no_defect": "In30 Ga6 Zn36 O90", "side_Å": 12.75, "film's_density_g/cm³": 6.14}, "charge": "+1", "hydrogen_is": "a hydroxyl", "atoms_within_4_Å_of_the_defect_or_described_below,_by_their_numbers_in_this_cell,_xyz_in_Å": "H 162: 0.00 0.00 0.00; O 148: 0.46 -0.32 -0.82; O 85: -1.14 0.89 1.15; Ga 34: -0.31 2.48 0.84; In 12: 0.17 0.98 -2.46; O 120: -0.76 -2.55 0.76; In 23: 2.44 -1.11 -0.95; O 87: -2.65 -0.77 -0.83; In 4: -1.12 -2.37 -1.24; O 132: -0.09 2.71 -1.03; O 125: 1.29 2.36 1.73; Zn 55: -1.38 0.01 2.95; In 0: -3.16 0.76 0.59; O 72: -1.05 -1.36 -3.05; O 100: 1.14 -2.97 -1.49; Zn 46: 2.95 1.81 1.00; O 155: 3.54 0.55 -0.39; O 151: 2.08 1.86 -2.66; Zn 42: -2.83 -2.30 1.41; O 98: -1.61 1.60 -3.25; O 153: -3.16 -0.61 2.36; Zn 45: 1.73 3.33 -1.38", "O": "atom 148", "is": "a hydroxyl's O", "neighbours_(and_how_many_O_each_metal_has)": "In at 2.12 Å (5 O), In at 2.14 Å (5 O), In at 2.63 Å (6 O); H at 0.991 Å", "from_the_defect_Å": 0.99, "in_the_perfect_film": "In at 2.03 Å (5 O), In at 2.05 Å (5 O), In at 2.24 Å (6 O)", "moved_from_there_Å": 0.2, "initial-state_shift_in_r²SCAN_eV": 1.14, "of_which_the_change_from_the_perfect_film_eV": 1.41, "absorption_in_the_perfect_film": {"cross-section_in_Mb_at_every_0.5_eV_from_528_eV": {"r²SCAN, whole hole": "0.00 0.00 0.00 0.00 0.03 0.11 0.23 0.42 0.74 0.88 0.86 0.73 0.64 0.59 0.54 0.61 0.72 0.77 0.79 0.80 0.77 0.68 0.56 0.46 0.40 0.39 0.38 0.39 0.36 0.32 0.34 0.34 0.32 0.30 0.27 0.29 0.32 0.31 0.33 0.36 0.37", "r²SCAN, half a hole": "0.00 0.00 0.00 0.02 0.06 0.13 0.25 0.46 0.68 0.88 0.94 0.85 0.76 0.65 0.65 0.77 0.87 0.87 0.83 0.88 1.00 0.98 0.82 0.63 0.53 0.47 0.48 0.46 0.41 0.43 0.44 0.40 0.36 0.30 0.32 0.35 0.33 0.34 0.37 0.38 0.39", "LAK, whole hole": "0.00 0.00 0.00 0.01 0.04 0.13 0.23 0.43 0.74 0.86 0.84 0.73 0.65 0.59 0.54 0.60 0.71 0.76 0.77 0.77 0.73 0.65 0.54 0.45 0.40 0.38 0.36 0.37 0.35 0.30 0.33 0.34 0.31 0.28 0.26 0.28 0.31 0.30 0.32 0.35 0.37"}, "peaks_in_eV_(and_Mb)": {"r²SCAN, whole hole": "532.6 (0.89), 537.4 (0.80), 543.2 (0.35)", "r²SCAN, half a hole": "532.9 (0.95), 536.2 (0.88), 538.2 (1.02), 542.8 (0.44)", "LAK, whole hole": "532.6 (0.86), 537.3 (0.78), 543.3 (0.34)"}, "edge_eV": {"r²SCAN, whole hole": 531.08, "r²SCAN, half a hole": 531.0, "LAK, whole hole": 531.07}, "mean_energy_eV": {"r²SCAN, whole hole": 537.99, "r²SCAN, half a hole": 538.09, "LAK, whole hole": 537.93}}, "absorption_with_the_defect": {"cross-section_in_Mb_at_every_0.5_eV_from_528_eV": {"r²SCAN, whole hole": "0.00 0.00 0.00 0.00 0.00 0.00 0.00 0.00 0.02 0.07 0.16 0.37 0.69 0.78 0.69 0.60 0.63 0.74 0.81 1.03 1.38 1.46 1.26 1.01 0.83 0.73 0.59 0.45 0.39 0.39 0.39 0.35 0.32 0.31 0.35 0.35 0.31 0.29 0.30 0.33 0.33", "r²SCAN, half a hole": "0.00 0.00 0.00 0.00 0.00 0.00 0.00 0.01 0.04 0.09 0.20 0.42 0.63 0.75 0.70 0.57 0.52 0.50 0.56 0.71 0.87 1.07 1.26 1.36 1.38 1.29 1.04 0.80 0.70 0.64 0.54 0.44 0.40 0.44 0.45 0.40 0.36 0.35 0.38 0.37 0.33", "LAK, whole hole": "0.00 0.00 0.00 0.00 0.00 0.00 0.00 0.00 0.02 0.06 0.14 0.32 0.66 0.80 0.74 0.65 0.67 0.77 0.81 0.98 1.33 1.43 1.20 0.96 0.79 0.71 0.60 0.47 0.39 0.38 0.39 0.36 0.33 0.31 0.33 0.36 0.32 0.29 0.29 0.31 0.32"}, "peaks_in_eV_(and_Mb)": {"r²SCAN, whole hole": "534.3 (0.78), 538.3 (1.48), 545.2 (0.36)", "r²SCAN, half a hole": "534.6 (0.75), 539.9 (1.38), 544.8 (0.46), 547.1 (0.39)", "LAK, whole hole": "534.4 (0.80), 538.3 (1.44), 545.4 (0.36)"}, "edge_eV": {"r²SCAN, whole hole": 533.28, "r²SCAN, half a hole": 533.13, "LAK, whole hole": 533.36}, "mean_energy_eV": {"r²SCAN, whole hole": 539.27, "r²SCAN, half a hole": 539.84, "LAK, whole hole": 539.25}}, "change_from_the_perfect_film_eV": {"edge": {"r²SCAN, whole hole": 2.2, "r²SCAN, half a hole": 2.13, "LAK, whole hole": 2.3}, "mean energy": {"r²SCAN, whole hole": 1.28, "r²SCAN, half a hole": 1.75, "LAK, whole hole": 1.32}}, "run_times": ["r²SCAN ground state, with core levels and field gradients, in VASP, 2 runs (162 to 163 atoms): 605 to 634 s each on 16 vCPUs (AMD EPYC, Intel Xeon).", "r²SCAN single point with a core hole, and its absorption at that density, in VASP, 2 runs (162 to 163 atoms): 1,793 to 2,298 s each on 16 vCPUs (AMD EPYC, Intel Xeon).", "r²SCAN single point with half a core hole, and its absorption at that density, in VASP, 2 runs (162 to 163 atoms): 1,591 to 2,382 s each on 16 vCPUs (AMD EPYC).", "LAK single point with a core hole, and its absorption at that density, in VASP, 2 runs (162 to 163 atoms): 1,841 to 3,036 s each on 16 vCPUs (AMD EPYC).", "LAK ground state, with core levels and field gradients, in VASP, 2 runs (162 to 163 atoms): 693 to 1,002 s each on 16 vCPUs (AMD EPYC)."]}